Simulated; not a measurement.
{"formula": "Sr2MgTeO6", "space_group": "C2/m", "property": "point defect", "of": {"defect": "Dy on Sr's site"}, "method": {"name": "HSE06 supercell at one k-point, with the atoms held where r²SCAN left them after a search in PBEsol, and corrected for its size, with the 4f electrons of Dy held in the core, as many as Dy³⁺ has", "program": "VASP 6.6.1, with our DFT code for the band gap and the permittivities, and pydefect 0.10.1 for the correction", "known_error": "This sort of defect wasn't checked systematically, but donors' levels deeper than 0.1 eV were 0.3 eV from measured ones on average, and anion vacancies' 0.5 eV; any level at which the 4f shell of Dy gains or loses an electron is missing, and so is any charge that needs one."}, "notes": ["Charges from +1 to −1 were calculated, in a supercell of 60 atoms whose images lie 9.7 Å apart. There, at one mean-value k-point, away from Γ, VASP relaxed eleven defect structures with PBEsol, and then, with r²SCAN, the best at each charge that the defect held. A relaxation stops, often at its first step in the second functional, once it is predicted to gain under 4 meV more in the first or 8 meV in the second, and that gain is counted. One that runs out of steps may have up to 50 meV left. The size correction (after Kumagai and Oba) uses a static permittivity of 12.9 to 15.8 by axis.", "VASP then ran HSE06 on three of the defect's structures and on the perfect cell, with the atoms held. Those are the states that were stable in r²SCAN or might become so, and the hybrid hasn't tested any other charge. The valence-band top is the perfect cell's highest level, moved by r²SCAN's step from its k-point to the true top, and the gap of 4.6 eV is HSE06's by our DFT code. These values leave out spin–orbit coupling, which hardly changes the ground state's gap.", "The 4f electrons of Dy are held in the core, so any band edge, level or trapping that they would bring is left out.", "This Dy has its usual valence at a charge of +1, so at −1 the last electrons may be trapped on the host's atoms beside it. Only the nearest neighbours are listed, so longer bonds may be left out.", "The remaining notes are on the crystal's structure and ground state.", "The gap in r²SCAN is typically 20 to 30% too narrow, by our tests."], "caution": "Some of these results are doubtful; see the notes after them.", "values": {"host_band_gap_eV": 4.58, "stable_charges": null, "transition_levels": [{"charges": "+1/-1", "above_valence_band_eV": null, "below_conduction_band_eV": null}]}, "structure": {"cell": {"a": 9.694, "b": 5.596, "c": 5.63, "beta": 125.43}, "sites": [["Sr", "4i", 0.2499, 0, 0.7481], ["Mg", "2a", 0, 0, 0], ["Te", "2d", 0, 0.5, 0.5], ["O", "4i", 0.2594, 0, 0.2133], ["O", "8j", 0.024, 0.2584, 0.2842]], "relaxed_in": "r²SCAN", "starting_structure": "a calculated one from the Materials Project"}, "ground_state": {"method": "r²SCAN", "program": "our DFT code", "energy_above_hull_meV_per_atom": 0, "magnetic_order": "none"}, "notes_on_the_results": {"notes": ["As the Fermi level rises through the gap, the defect's charge seems to go from +1 to −1. (+1/−1) isn't settled: at a charge of 0, the study in r²SCAN, with self-interaction taken out, traps its electron, and the hybrid binds it less than that study does, and by under 0.6 eV if at all, on a structure from that study. Whatever that state's energy, the charges +1 and −1 cross 4.16 eV above the valence-band top and 0.42 eV below the conduction-band bottom, so the donor level is at least that deep. The charge of −1 may not be stable at all, since the state at a charge of 0 may lie lower.", "Counting from the valence-band top, the study from r²SCAN's energies, in the same gap, has (+1/0) at 3.82 eV. That study's energy at a charge of 0 isn't plain r²SCAN's, whose self-interaction tends to spread a carrier. The trapped electron's energy is taken from its orbital, as calculated in the same structure without that carrier. Not all of that study's levels are settled.", "At a charge of +1, it has 12 O at 2.42 to 3.02 Å, where Sr had 12 O at 2.57 to 3.07 Å. At a charge of −1, it has 12 O at 2.19 to 3.12 Å, where Sr had 12 O at 2.57 to 3.07 Å.", "With self-interaction taken out, the study in r²SCAN traps an electron 0.76 eV from the conduction-band bottom, at a charge of 0. Methods can differ by half an eV or more on such a carrier, even on one structure.", "These further numbers aren't settled. A state at a charge of 0 isn't counted, since a carrier is bound less than in r²SCAN with its self-interaction taken out. If it is counted, then by HSE06's own states, at +1, 0 and −1, the metastable (+1/0) lies 0.13 eV below the conduction-band bottom.", "No starting structure put a second electron into the first one's distortion, so a state with two may lie lower than any here, which would deepen its level or add one.", "HSE06 often makes so wide a gap too narrow, by a few tenths of an eV or, in the widest, by over 2 eV, so levels may lie further from one edge or both than is given, and one just inside the true gap may be missed."]}, "run_times": {"this_property": ["Our DFT code, r²SCAN single point (10 atoms, 4×4×4 k-mesh): 4 s on 4 vCPUs (Intel Xeon 6975P-C).", "Our DFT code, HSE06 single point with band energies (10 atoms, 48 k-points, bands at 2 k-points): 35 s on 16 vCPUs (AMD EPYC).", "Our DFT code, r²SCAN single point with band energies (10 atoms, 162 k-points, bands at 4 k-points): 7 s on 4 vCPUs (AMD EPYC).", "Our DFT code, r²SCAN DFPT Γ-point phonons, permittivity and Born charges with their ground state (10 atoms, 4×4×4 k-mesh, further k-points of its own for the field's response): 88 s on 4 vCPUs (Intel Xeon Platinum 8488C).", "pydefect, finite-size charge corrections, 17 runs: 2 to 4 s each on 4 vCPUs, summing to 44 s.", "Its runs, timed or not, include those on the perfect crystal, and the semilocal search for the defect's structures."]}}